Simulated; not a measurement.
{"formula": "CsUO2(NO3)3", "space_group": "R-3c", "property": "large polarons", "method": {"name": "r²SCAN, by Fröhlich's model and Feynman's solution of it, from the band masses, the Born charges and the vibrations at Γ", "program": "dft", "known_error": "In our tests on six simple semiconductors and halides, the electrons' coupling lay within 20% of the value that follows from measurements in five (listed by Devreese, arXiv:cond-mat/0004497) and was half of it in CuCl (whose measured phonon we took from memory), and holes, edges of d or f bands and compounds of Pb, Bi or Po weren't tested."}, "notes": ["Spin–orbit coupling is left out. Where an edge is made of the levels of U, other than s levels, it can change that carrier's mass severalfold, and the other values change with the mass.", "Here k is in the reciprocal vectors of the cell that is given.", "The remaining notes are on the crystal's structure and ground state.", "Where empty 5f levels set the gap, that in r²SCAN can be far narrower than a hybrid functional's, and we haven't tested it against measurement.", "With spin–orbit coupling a gap in r²SCAN is usually too narrow, so it needn't be nearer the real one than the gap without."], "caution": "Some of these results are doubtful; see the notes after them.", "values": {"electron_frohlich_coupling": null, "electron_polaron_binding_meV": null, "electron_polaron_mass_m_e": null, "hole_frohlich_coupling": null, "hole_polaron_binding_meV": null, "hole_polaron_mass_m_e": null, "mean_longitudinal_polar_phonon_meV": null}, "structure": {"cell": {"a": 9.688, "c": 19.514}, "sites": [["Cs", "6b", 0, 0, 0], ["U", "6a", 0, 0, 0.25], ["N", "18e", 0.3012, 0, 0.25], ["O", "12c", 0, 0, 0.1595], ["O", "18e", 0.4262, 0, 0.25], ["O", "36f", 0.0384, 0.4999, 0.9123]], "relaxed_in": "r²SCAN", "starting_structure": "a calculated one from the Materials Project"}, "ground_state": {"method": "r²SCAN", "program": "dft", "energy_above_hull_meV_per_atom": 0, "magnetic_order": "none"}, "notes_on_the_results": {"notes": ["A polar vibration is so soft that the coupling depends on small errors in the forces. The lowest polar one lies at 38 cm⁻¹, and its kinetic energy is 57% Cs and 27% O. Adding (2.5 meV)² to the square of each vibration's energy changes the coupling by more than our limit of 8%.", "ε∞ is 2.43 and ε₀ is 4.36, and 1/ε∞ − 1/ε₀, as a mean over directions, is 0.182. The longitudinal polar modes that screen most lie between 7 and 162 meV. One mean stands for them only roughly. Of all this, only ε∞ counts as a value.", "Electrons, at the zone-boundary point k = (0, 0.5, 1): their bands are flat in some direction, so they have no mass, and the model doesn't apply.", "Holes, at Γ: their bands are flat in some direction, so they have no mass, and the model doesn't apply."]}, "run_times": {"this_property": ["r²SCAN DFPT Γ-point phonons, permittivity and Born charges with their ground state (32 atoms, 3×3×3 k-mesh): 12 min on 16 vCPUs (AMD EPYC).", "r²SCAN single point with band energies, 6 runs (32 atoms, 3×3×3 k-mesh): from 8 s (bands at 11 k-points) to 27 s (bands at 105 k-points) on 16 vCPUs (AMD EPYC), summing to 79 s.", "Together these used 3.5 vCPU-hours."]}}